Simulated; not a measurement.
{"defect": "a vacancy of O", "passivant": "2 H", "place": "1.8 Å into the amorphous SiO₂ from interface 1, strained Si₀.₅Ge₀.₅(001) under SiO₂", "stack": "SiO₂ on strained Si₀.₅Ge₀.₅(001)", "series": ["the passivants of one O vacancy (at O200, a vacancy of O) in a stack of SiO₂ on strained Si₀.₅Ge₀.₅(001), by the passivant", "2 H at the O vacancy of amorphous SiO₂ in a stack of SiO₂ on strained Si₀.₅Ge₀.₅(001), by its depth at interface 1, strained Si₀.₅Ge₀.₅(001) under SiO₂", "2 H, at the vacancy that O200 leaves in a stack of SiO₂ on Si(001) (model 3), and in stacks of the same bonding, by the channel's share of Ge"], "model": "The clean cell has 208 atoms and is 10.9 × 10.9 Å in the plane. It repeats 18 Å of Si₀.₅Ge₀.₅ and 12 Å of amorphous SiO₂, with no vacuum. In the plane the Si₀.₅Ge₀.₅ has r²SCAN's lattice constant of Si (a = 5.444 Å). The alloy is ordered, but its atoms that bond to the film's anions are all Si, and so are those that bear H. Its band edges are those of a 16-atom cell, which in r²SCAN lay within 0.06 eV (about 10% of the gap) of the mean of six random 64-atom ones. The film is one small, fully bonded network of about 2.2 g/cm³, which stands in for the glass. The channel's atoms with one, two and three bonds to O number 2, 5 and 2 at interface 1, and 2, 5 and 0 at interface 2. The cell has the bonds of a model of SiO₂ on Si(001). That is one of 48 networks that were annealed by switching bonds under a model of springs, with six H atoms on chosen sorts of site. The learned potential PET-MAD relaxed the lowest, and r²SCAN chose among eight for a low energy, a clean gap, a small field in the channel and a usual density. The cell was aged until 47 anneals and pushes with PET-MAD proposed nothing that r²SCAN put 0.01 eV lower. r²SCAN then relaxed its atoms and its period. A real interface has many local structures, and this is only one. The disorder of so small a cell leaves a built-in field of about 0.5 V/nm in the film, in HSE06, which shifts its levels with depth.", "method": "Plane-wave PAW DFT in our DFT code, with waves that fade out about a cutoff of 510 eV and end at 561, the one k-point (¼, ¼, ¼) and 0.01 eV of Gaussian smearing. The meta-GGA r²SCAN and the screened hybrid HSE06 each relaxed all the atoms, at a fixed lattice. The learned potential PET-MAD, which knows no charge, relaxed 48 starts of the bare defect and 52 with the passivant, and proposed their forms. Rough neutral single points, and then the relaxed states' orbitals, suggested which charges could be stable with the Fermi level between about -1.6 and 2.5 eV on HSE06's scale below. No charge past ±4 was tried, nor past ±2 in a cell that differs from the clean one only by an O atom or an added H. r²SCAN relaxed the likeliest forms, and any that were built by rule, with the charge +2 or 0 when bare and +2 or 0 with the passivant. In each charge that the bare defect or the passivated one held, it also relaxed any new form among the lowest two that another learned potential found from those forms and 32 or more distortions. For the bare and the passivated defect that search had two rounds, whose starts and forms are counted together, repeats included. The second had more and other distortions, and handed up to twice as many forms to r²SCAN. HSE06 relaxed the lowest of them, and further starts. Each charge's lowest state was then solved again with a free spin and a search for lower electronic states. A charge counts only if it stays at the defect, and its periodic images are removed by this study's own solution of Komsa and Pasquarello's model for layered dielectrics. The single points are only of the charges that HSE06 holds. So small a cell can't show a shallow level. A layer's band edges are calculated apart, in the same functional on a k-mesh, and lined up by the potential at its inner atoms. They are the bulk material's, and lack a thin layer's confinement, though a monolayer's are those of the lone sheet. A crystal's have r²SCAN's shift from spin–orbit coupling, which nothing else has, and a glass's lie in the tails of its bands. No energy has vibrations or temperature.", "known_errors": "Against 10 measured activation energies of H₂'s reaction with dangling bonds and of the H's loss, with zero-point terms, HSE06 was 0.35 eV off on average (16% of their size). That missed our marks, but beat predicting no change between like cases. The others' mean misses were: HISS 0.36 eV (17%), r²SCAN 0.39 eV (18%). At the Si and Ge of a channel, its barriers counted from H₂ in the gas were on average 0.33 eV too low (21%), and its energies to free an H atom 0.48 eV too high (18%). Some of the measured barriers count from H₂ dissolved in the oxide, which could move that first error by 0.1 eV (6%) either way. Those are all in Si, SiGe, SiC or SiO₂, and no other material's, passivant's or step's energy was checked. r²SCAN's anharmonic X–H stretches were on average 2.6% from 12 measured ones, some of them on free surfaces. That failed our check, as it did no better between like cases than predicting no change. Against 10 measured levels of dangling bonds at Si and SiC under SiO₂, HSE06 was 0.58 eV off on average (28% of the gap). That failed our check, as it did no better between like cases than predicting no change. On Si its +1/0 levels were on average 0.31 eV too low (28%), and its 0/−1 levels 0.13 eV too high (12%). On SiC those of a C adatom over a second-layer C, which may not be the measured centre, were 2.01 eV too high (62%). Against 46 measured levels of main-group defects in bulk crystals, placed in the middle of such stacks' channels, HSE06 gave a value for 43, and was 0.13 eV off on average (7% of the gap). That missed our marks, but beat predicting no change between like cases. Against 24 measured levels of transition metals placed likewise, HSE06 was 0.18 eV off on average (13% of the gap). That passed our check. Against 9 measured levels in insulators, which are less surely assigned, HSE06 gave a value for 7, and was 0.54 eV off on average (8% of the insulator's calculated gap), mostly too low. That missed our marks, but beat predicting no change between like cases. Against 36 measured valence offsets at insulators, HSE06 was 0.73 eV off on average (36% of their size), mostly too low. That missed our marks, but beat predicting no change between like cases. HSE06's isotropic hyperfine couplings were a median of 22% from 9 measured ones. That missed our marks, but beat predicting no change between like cases. This stack's HSE06 barrier for electrons from Si₀.₅Ge₀.₅ into amorphous SiO₂, as a mean over its interfaces, is 0.70 eV (23%) under one laboratory's measurement. A 4×4 k-mesh moved r²SCAN's formation energies of seven defects by up to 0.03 eV (about 1%) in a stack on Si that is 12 Å wide, and a Si vacancy's by 0.18 eV (about 5%) in one of 11 Å. The search for forms had one round unless the method says two, and it can miss a lower one, above all in a glass. After one round, a harder search put some charge over 0.1 eV lower in r²SCAN in 18 of 70 random defects, by 0.55 eV on average (19% of those formation energies) and up to 1.3. After two, a third round did so in 8 of 50 others, by 0.47 eV on average (23% of those formation energies) and up to 1.0. A state with fewer than two unpaired electrons had our DFT code's light search for lower electronic states, and its standard one lowered none of 180 such states. In 139 defects, VASP's r²SCAN levels on the same structures differed by 0.02 eV on average (0.8% of the first layer's HSE06 gap). In 73 cases drawn at random, a wider search from another seed found a passivated form over 0.1 eV lower in r²SCAN for 21, by up to 3.44 eV (74% of its binding energy). In 69 cases, VASP's r²SCAN binding energy on the same structures differed by 0.03 eV on average (0.5%).", "notes": ["The lone interstitial: In HSE06's charge +1 it brings the new bond O180–H209. In HSE06's charge −1 it brings the new bond Si136–H209.", "Bare: Other charges were tried only in r²SCAN, which gave none that HSE06 took up. This cell can't show a shallow level.", "Bare: The defect may have further levels in its own layer's wider gap, since a charge whose orbital lies in the bands of Si₀.₅Ge₀.₅ can't be kept on it here.", "With the passivant: Other charges were tried only in r²SCAN, which gave none that HSE06 took up. This cell can't show a shallow level.", "With the passivant: The defect may have further levels in its own layer's wider gap, since a charge whose orbital lies in the bands of Si₀.₅Ge₀.₅ can't be kept on it here.", "With the passivant: In charge 0 it lies 3.1 Å into the amorphous SiO₂ from interface 1, strained Si₀.₅Ge₀.₅(001) under SiO₂."], "conventions": "Edges, levels and orbitals count from each functional's own valence edge of Si₀.₅Ge₀.₅, where that layer comes nearest to the bare defect, though a lone interstitial inside that layer counts from the edge at its own place. A built-in field makes that edge vary with depth, which moves any energy that changes the charge. A binding energy is what it takes to remove the passivant, and a reaction energy is negative where passivation gives energy off. An energy at an edge or at mid-gap has the Fermi level there in Si₀.₅Ge₀.₅, and each defect in its lowest held charge. Atoms keep their numbers in the clean stack, added ones follow those, and z runs across the layers. Each near atom is at its periodic image nearest the defect, so a bond may cross the cell's edge. An IAO charge is an atom's charge in our DFT code's intrinsic atomic orbitals.", "band_edges_eV": {"HSE06": {"Si₀.₅Ge₀.₅": {"valence": 0.0, "conduction": 0.74}, "amorphous SiO₂": {"valence": -4.1, "conduction": 3.37}}, "HISS": {"Si₀.₅Ge₀.₅": {"valence": 0.0, "conduction": 0.98}, "amorphous SiO₂": {"valence": -4.64, "conduction": 3.9}}, "TASK": {"Si₀.₅Ge₀.₅": {"valence": 0.0, "conduction": 0.72}, "amorphous SiO₂": {"valence": -3.91, "conduction": 4.59}}, "r²SCAN": {"Si₀.₅Ge₀.₅": {"valence": 0.0, "conduction": 0.42}, "amorphous SiO₂": {"valence": -3.48, "conduction": 2.88}}, "G₀W₀ from HSE06, in the bulk crystal, on HSE06's scale, with no like correction to the defect's levels": {"known_error": "G₀W₀'s edges aren't shown to be better than the hybrids'. It has no vertex terms or vibrations, its gap of Si is 1.41 eV, or 26% over the 1.12 measured at room temperature, and a start from r²SCAN made seven crystals' gaps 6 to 15% narrower.", "Si₀.₅Ge₀.₅": {"valence": -0.55, "conduction": 0.43}}}, "binding_energy_eV": {"against 2 free H atoms": {"with both in charge 0": {"HSE06": 5.19, "HISS": 5.5, "r²SCAN": 5.38}, "at the valence edge": {"HSE06": 5.19, "HISS": 5.5, "r²SCAN": 5.38}, "at mid-gap": {"HSE06": 5.19, "HISS": 5.5, "r²SCAN": 5.38}, "at the conduction edge": {"HSE06": 5.19, "HISS": 5.5, "r²SCAN": 5.38}}, "against 2 separate atoms of interstitial H, as found at one place 5.4 Å into the amorphous SiO₂": {"at the valence edge, where HSE06 gives that the charge +1": {"HSE06": 3.31, "r²SCAN": 3.94}, "at mid-gap, where HSE06 gives that the charge +1": {"HSE06": 4.05, "r²SCAN": 4.09}, "at the conduction edge, where HSE06 gives that the charge −1": {"HSE06": 3.59, "r²SCAN": 3.67}}}, "reaction_energy_at_mid-gap_eV": {"exchanging atoms with H₂ molecules": {"HSE06": -0.66, "HISS": -0.98, "r²SCAN": -0.71}}, "effect on the gap of Si₀.₅Ge₀.₅": {"bare, it is neutral across the gap; with the passivant, it is neutral across the gap": ["HSE06", "HISS", "r²SCAN"]}, "lowest_held_charges_as_the_Fermi_level_rises_through_that_gap": {"bare": {"HSE06": ["0"], "HISS": ["0"], "TASK": ["0"], "r²SCAN": ["0"]}, "passivated": {"HSE06": ["0"], "HISS": ["0"], "r²SCAN": ["0"]}}, "charge_transition_levels_eV": {"bare": "No deep level was found.", "passivated": "No deep level was found."}, "agreement_of_the_functionals": {"spread_of_the_binding_energy_at_mid-gap": "0.31 eV, or 6% of HSE06's binding energy", "all_give_the_reaction_with_the_elements_one_sign": true, "all_give_one_effect_on_the_gap": true}, "bare_at_mid-gap_in_HSE06": [{"charge": "0", "net_spin_moment_mu_B": 0, "atoms": [{"atom": "Si117", "bonds_angstrom": {"O198": 1.622, "O183": 1.628, "O206": 1.641, "Si105": 2.456}, "bond_angles_degrees": [92.9, 104.5, 106.4, 111.8, 119.7, 120.3], "iao_charge": 1.45, "iao_charge_in_the_clean_stack": 1.83}, {"atom": "Si105", "bonds_angstrom": {"O174": 1.681, "Si100": 2.336, "Ge103": 2.432, "Si117": 2.456}, "bond_angles_degrees": [90.5, 96.9, 104.2, 111.2, 117.7, 131.2], "iao_charge": 0.46, "iao_charge_in_the_clean_stack": 1.06}], "distances_across_the_defect_angstrom": {"Si117–Si105": 2.46}, "new_bonds_angstrom": {"Si105–Si117": 2.46}, "largest_move_of_a_host_atom_angstrom": {"within 5 Å": 0.32, "beyond": 0.23}, "included_correction_for_periodic_images_eV": 0.0}], "passivated_in_HSE06": [{"charge": "0", "net_spin_moment_mu_B": 0, "atoms": [{"atom": "H209", "bonds_angstrom": {"Si117": 1.458}, "iao_charge": -0.19}, {"atom": "H210", "bonds_angstrom": {"Si105": 1.486}, "iao_charge": -0.11}, {"atom": "Si117", "bonds_angstrom": {"H209": 1.458, "O206": 1.598, "O198": 1.611, "O183": 1.641}, "bond_angles_degrees": [107.1, 107.8, 107.8, 110.3, 110.7, 113.1], "iao_charge": 1.58, "iao_charge_in_the_clean_stack": 1.83}, {"atom": "Si105", "bonds_angstrom": {"H210": 1.486, "O174": 1.657, "Si100": 2.281, "Ge103": 2.387}, "bond_angles_degrees": [102.8, 104.3, 109.2, 111.0, 112.7, 117.3], "iao_charge": 0.68, "iao_charge_in_the_clean_stack": 1.06}], "distances_across_the_defect_angstrom": {"Si117–Si105": 4.09}, "new_bonds_angstrom": {"Si105–H210": 1.49, "Si117–H209": 1.46}, "largest_move_of_a_host_atom_angstrom": {"within 5 Å": 1.19, "beyond": 0.07}, "included_correction_for_periodic_images_eV": 0.0, "near_atoms_angstrom": {"Si117": [0.02, 0.13, 1.49], "O183": [-1.26, -0.57, 0.75], "H210": [0.08, -0.21, -1.56], "O206": [0.54, 1.44, 0.74], "O198": [1.2, -0.96, 1.58], "Si105": [0.79, 0.71, -2.49], "Si135": [1.22, 2.59, -0.16], "H209": [-0.4, 0.54, 2.82], "O174": [1.45, 1.96, -1.62], "Si126": [-2.07, -1.75, 1.52], "O201": [3.12, -1.5, -0.08], "O168": [-0.96, -2.58, 2.36], "O147": [-3.09, -1.12, 2.6], "O208": [-1.39, -2.19, -3.42], "Ge103": [2.44, -0.66, -3.54], "Si100": [-0.48, 1.8, -4.04], "O164": [-0.37, -1.36, 4.63], "Si121": [-3.68, 0.27, 3.17], "O143": [1.02, 0.93, 4.95], "O195": [-2.84, 0.88, 4.38], "Si130": [0.13, -0.23, 5.68]}}], "hydrogen's_vibrations_in_r²SCAN": {"charge": "0", "stretches_with_only_that_bond's_atoms_moving_per_cm": [{"bond": "Si105–H210", "length_angstrom": 1.487, "with_H": {"harmonic": 2193, "anharmonic_fundamental": 2127}, "with_D": {"harmonic": 1578, "anharmonic_fundamental": 1543}}], "harmonic_modes_of_its_H_with_all_other_atoms_held_per_cm": [629, 791, 855, 878, 2157, 2329], "their_zero_point_energy_eV": {"H": 0.474, "D": 0.335}}, "higher_forms_with_the_passivant": {"charge 0": {"r²SCAN": [{"eV_higher": 0.37, "net_spin_moment_mu_B": 0, "new_bonds_angstrom": {"Si105–H209": 1.48, "Si117–H210": 1.46}}, {"eV_higher": 1.89, "net_spin_moment_mu_B": 0, "new_bonds_angstrom": {"Si105–H210": 1.48, "Si117–Si137": 2.4, "O198–H209": 0.97}, "broken_bonds_angstrom": {"Si137–O198": 3.49}}]}}, "run_times": ["r²SCAN relaxation in our DFT code, 30 runs (207 to 209 atoms): 57 to 591 s each on 16 vCPUs (AMD EPYC, AMD EPYC 9755, Intel Xeon, Intel Xeon 6975P-C).", "search of the defect's forms with the learned potential PET-MAD, 6 runs (207 to 209 atoms): 192 to 589 s each on 16 vCPUs (AMD EPYC, Intel Xeon).", "r²SCAN single point with a search for lower states in our DFT code, 5 runs (207 to 209 atoms): 113 to 579 s each on 16 vCPUs (AMD EPYC, AMD EPYC 9755, Intel Xeon 6975P-C, Intel Xeon Platinum 8259CL).", "r²SCAN rough single points on the proposed forms in our DFT code, 14 runs (207 to 209 atoms): 75 to 610 s each on 16 vCPUs (AMD EPYC, AMD EPYC 9755, Intel Xeon, Intel Xeon 6975P-C, Intel Xeon Platinum 8259CL).", "relaxations with a learned potential, and not DFT, 10 runs (207 to 209 atoms): 4 to 10 s each on one shared H100.", "HSE06 relaxation in our DFT code, 6 runs (207 to 209 atoms): 261 to 2,165 s each on 16 vCPUs (AMD EPYC, AMD EPYC 9755, Intel Xeon).", "HSE06 single point with a search for lower states in our DFT code (208 atoms): 31 s on one H200.", "HSE06 single point with a search for lower states in our DFT code, 4 runs (207 to 209 atoms): 479 to 633 s each on 32 vCPUs (AMD EPYC).", "HISS single point with a search for lower states in our DFT code (207 atoms): 629 s on 32 vCPUs (AMD EPYC).", "HISS single point with a search for lower states in our DFT code, 2 runs (208 to 209 atoms): 48 to 64 s each on one H100.", "TASK single point with a search for lower states in our DFT code, 2 runs (207 to 208 atoms): 99 to 115 s each on 16 vCPUs (AMD EPYC).", "r²SCAN relaxation in our DFT code, 11 runs (209 atoms): 11 to 13 s each on one H100.", "r²SCAN single point with a search for lower states in our DFT code (209 atoms): 11 s on one H100.", "HSE06 relaxation in our DFT code (209 atoms): 16 s on one H100.", "HSE06 single point with a search for lower states in our DFT code (209 atoms): 34 s on one H100.", "r²SCAN displacements of hydrogen in our DFT code (209 atoms): 827 s on 16 vCPUs (AMD EPYC 9755)."]}